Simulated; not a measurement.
{"formula": "Li6NI2F", "space_group": "Pmmn", "property": "relaxed structure and formation energy", "method": {"name": "r²SCAN", "program": "dft", "known_error": "On compounds other than oxides and halides in our tests, it missed measured formation enthalpies by 0.06 eV per atom and volumes by 1.6% on average. Its competing phases and elements may have used any of our builds. Put on one zero, their energies agreed within 0.13 meV per atom in nine of ten, but about one magnetic run in fifty ended in another state."}, "notes": ["A learned potential took the relaxation's first steps, and DFT finished it. No distortion of lower symmetry was looked for, except any that an order of spins or orbitals brings, so the crystal may be unstable against one.", "The values with spin–orbit coupling rest on a further run, with no atom moved. All the others leave it out.", "The hull is built from a list of measured and predicted phases of these elements, in the same method. Most of those were relaxed by a learned potential and then loosely by DFT, which in a few left the potential's cell as it was.", "A label such as Li1 counts that element's sites, in the structure's order.", "The formation energy is relative to bcc Li, N₂ molecules, solid I₂ and F₂ molecules.", "Our list of phases has no other structure of this formula, so none was compared.", "The gap in r²SCAN is typically 20 to 30% too narrow, by our tests."], "structure": {"origin_choice": 2, "cell": {"a": 6.295, "b": 7.944, "c": 7.024}, "sites": [["Li", "4e", 0.25, 0.4985, 0.1943], ["Li", "4f", 0.0274, 0.25, 0.9938], ["Li", "4f", 0.0432, 0.25, 0.3784], ["N", "2a", 0.25, 0.25, 0.1826], ["I", "4e", 0.25, 0.0111, 0.693], ["F", "2b", 0.25, 0.75, 0.1262]], "relaxed_in": "r²SCAN", "before_relaxation": {"source": "a calculated one from the Alexandria database", "space_group": "Pmmn", "origin_choice": 2, "cell": {"a": 6.372, "b": 7.949, "c": 7.101}, "sites": [["Li", "4e", 0.25, 0.5013, 0.1985], ["Li", "4f", 0.0277, 0.25, 0.9937], ["Li", "4f", 0.0423, 0.25, 0.3797], ["N", "2a", 0.25, 0.25, 0.182], ["I", "4e", 0.25, 0.0115, 0.687], ["F", "2b", 0.25, 0.75, 0.1274]]}}, "values": {"formation_energy_eV_per_atom": -1.309, "energy_above_hull_meV_per_atom": 78, "cohesive_energy_eV_per_atom": 3.07, "band_gap_eV": 2.62, "gap_is_direct": false, "least_direct_gap_eV": 2.73, "density_g_per_cm3": 3.11, "volume_Å3_per_atom": 17.56, "magnetic_order": "none", "formation_energy_with_spin_orbit_eV_per_atom": -1.303, "band_gap_with_spin_orbit_eV": 2.61, "least_direct_gap_with_spin_orbit_eV": 2.69, "dimensions_of_bonding": 3, "is_polar": false, "nearest_neighbours_Å": {"Li–N": 1.89, "Li–F": 1.94, "Li–I": 2.82}, "neighbours": {"Li1": "1 N at 1.98 Å, 1 F at 2.05 Å (N–Li–F 164°), 6 Li (2 at 2.70, 2 at 2.80 and 2 at 2.96 Å) and 4 I (2 at 3.25, 1 at 3.50 and 1 at 3.52 Å)", "Li2": "1 N at 1.93 Å, 1 F at 1.94 Å (N–Li–F 162°), 6 Li (1 at 2.70, 3 at 2.80 and 2 at 2.96 Å) and 2 I at 3.17 Å [2 more I at 3.49 Å]", "Li3": "1 N at 1.89 Å, 4 Li (1 at 2.60 and 3 at 2.70 Å) and 4 I (2 at 2.82 and 2 at 3.19 Å)", "N": "6 Li (2 at 1.89, 2 at 1.93 and 2 at 1.98 Å)", "I": "12 Li (2 at 2.82 and 10 at 3.17 to 3.52 Å, the nearest two 82° apart)", "F": "4 Li (2 at 1.94 and 2 at 2.05 Å)"}, "lowest_mixture_of_other_formulas": [{"formula": "Li5NI2", "space_group": "Immm", "share_of_atoms": 0.8, "formation_energy_eV_per_atom": -0.941, "structure_is_by_analogy": true}, {"formula": "LiF", "space_group": "Fm-3m", "share_of_atoms": 0.2, "formation_energy_eV_per_atom": -3.171, "structure_is_from": "the Materials Project"}], "energy_above_that_mixture_meV_per_atom": 78}, "notes_on_the_results": {"notes": ["Through its 1 N, 4 I and 1 F, Li1 shares faces with 2 Li, edges with 10 Li, and corners with 18 Li (Li–N/F/I–Li 99 to 178°). Through its 1 N, 2 I and 1 F, Li2 shares a face with 1 Li, edges with 6 Li, and corners with 11 Li (Li–N/F/I–Li 90 to 177°). Through its 1 N and 4 I, Li3 shares faces with 3 Li, edges with 7 Li, and corners with 18 Li (Li–N/I–Li 90 to 177°).", "No moments survive from a start with parallel spins.", "The band gap is indirect, from a point near k = (0.37, 0, 0) to Γ. The least direct gap lies at Γ. Here k is in the reciprocal axes of the conventional cell."]}, "run_times": {"relaxation_and_ground_state": ["The learned potential PET-MAD, first guess at the structure, which DFT may not use (20 atoms): 15 s on 4 vCPUs (AMD EPYC).", "r²SCAN single point, 2 runs (20 atoms): 9 s (24 k-points) and 29 s (36 k-points, spin-polarised) on 4 vCPUs (Intel Xeon).", "r²SCAN relaxation, 3 runs (20 atoms): from 5 s (36 k-points, 6 steps) to 12 s (120 k-points, 2 steps) on 16 vCPUs, summing to 22 s.", "r²SCAN single point with band energies (20 atoms, 36 k-points, bands at 55 k-points): 4 s on 16 vCPUs (AMD EPYC).", "r²SCAN single point with band energies (20 atoms, 36 k-points, bands at 11 k-points): 11 s on 4 vCPUs (Intel Xeon).", "r²SCAN+SOC single point with band energies (20 atoms, 24 k-points, bands at 12 k-points): 6 s on 16 vCPUs (AMD EPYC).", "Together these used 13 vCPU-minutes."]}}